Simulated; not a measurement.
{"formula": "FeCo5Ga6", "space_group": "Immm", "property": "a calculation that gave no result", "of": {"calculation": "small strains"}, "method": {"name": "small strains, for the crystal as relaxed in r²SCAN", "program": "The DFT code for the ground state"}, "notes": ["The remaining notes are on the crystal's structure and ground state.", "r²SCAN puts the magnetic metals Cr, Fe and Co too low in energy beside many of their compounds, so one that has been made can seem unstable, most of all where that element is among its competing phases.", "r²SCAN can give a metal moments that are too large, or that the real one lacks, and can choose the wrong order."], "structure": {"cell": {"a": 3.999, "b": 5.881, "c": 12.001}, "sites": [["Fe", "2a", 0, 0, 0], ["Co", "2d", 0.5, 0, 0.5], ["Co", "4i", 0, 0, 0.3329], ["Co", "4j", 0.5, 0, 0.1689], ["Ga", "4h", 0, 0.2492, 0.5], ["Ga", "8l", 0, 0.2504, 0.1661]], "relaxed_in": "r²SCAN", "starting_structure": "a calculated one from the Alexandria database"}, "ground_state": {"method": "r²SCAN", "program": "dft", "energy_above_hull_meV_per_atom": 73, "magnetic_order": "antiferromagnetic"}, "notes_on_the_results": {"notes": ["A strained cell's electrons did not reach self-consistency."]}, "run_times": {"this_calculation": ["r²SCAN relaxation in a fixed cell for the elastic constants, with its SCF unconverged, 4 runs (24 atoms, 630 k-points, spin-polarised): from 11 min to 25 min (2 steps) on 16 vCPUs, summing to 85 min.", "r²SCAN relaxation in a fixed cell for the elastic constants, with its SCF unconverged, 3 runs (24 atoms, 630 k-points, spin-polarised): from 4.7 min to 6.2 min (2 steps) on one H100 GPU, summing to 16 min.", "r²SCAN relaxation in a fixed cell for the elastic constants (24 atoms, 630 k-points, spin-polarised, 3 steps): 14 min on 16 vCPUs (AMD EPYC).", "Together these used 26 vCPU-hours and 16 min of an H100."]}}